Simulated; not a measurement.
{"material": "amorphous SiO₂/largely crystalline HfO₂ with an oxide layer of 50% V and 50% Y", "family": "dipole layers between amorphous silica and largely crystalline hafnia", "design": {"dopant": "V", "codopant": "Y", "share": 50}, "added_cations_1e14_per_cm2": {"V": 3.63, "Y": 3.63}, "method": "Learned potentials made this structure. NEP89 quenched the two films, and PET-MAD relaxed them, and then, with every mass set to 25 u, melted the middle of the stack at 5000 K, held it at 3200 K for 4.5 ps, cooled it to 1400 K in 9 ps and then to 100 K, and relaxed it. r²SCAN at 500 eV (PAW, Γ point, dipole correction) then relaxed it for up to 12 steps, towards 0.12 eV/Å. Atoms tagged 0 stayed where the potentials put them, and those tagged 2 moved as one body. The undoped stacks' and crystalline oxides' values were calculated beforehand in the DFT code, with the same PAW files. A threshold shift is the vacuum step of a blank, which is the same stack with a layer of HfO₂, less this stack's.", "check_against_measurements": "This method missed its check: for six elements, differences between mean shifts were 0.32 V off, where 0.25 was allowed and predicting no change gives 0.44. That supports a large change's direction, and not its size. The other quantities are unchecked. No measured shift was compared for V. Measured with Y alone, in other stacks: −0.14 V for 0.1 nm of its oxide, and −0.22 V for 0.7 nm (Zheng et al., IEEE Transactions on Electron Devices, 2022).", "limits": "There is no silicon channel, gate metal or fixed charge, and the layer was put at the interface by hand. The potentials have no explicit long-range electrostatics. PET-MAD's energies favour large dipoles more than r²SCAN's do, so it probably exaggerates differences between layers. The slab's free faces can set its gap. The melt's height is fixed by an assumed volume for each oxide, which the added thickness mostly repeats.", "note": "This is one small glass. Its step scatters from glass to glass by 0.6 to 1.2 V, depending on the layer, so only the mean of many is a prediction. A state's shares are as the DFT code divides it among the atoms, and another division would give other shares.", "zero_of_the_shifts": "The blank only adds HfO₂ to HfO₂, which should shift nothing, yet its vacuum step lies 0.26 ± 0.05 V from that of the stack with no layer, for an unknown cause. So the zero of these shifts is unsure by about that much, and those from the blank were mostly more negative than the measured ones. This layer's mean shift is negative from the blank and positive from the stack with no layer, so the calculation doesn't show which way it moves a threshold.", "threshold_shift_of_all_cells_V": {"mean": -0.261, "standard_error": 0.068, "cells": 127, "mean_from_the_stack_with_no_layer": 0.007}, "r2SCAN": {"vacuum_step_hafnia_less_silica_eV": -0.553, "slab_gap_eV": 2.012, "highest_filled_state_shares": {"Si": 0.0, "O": 0.94, "Hf": 0.06, "Y": 0.0, "V": 0.0}, "lowest_empty_state_shares": {"Si": 0.0, "O": 0.28, "Hf": 0.04, "Y": 0.0, "V": 0.67}, "threshold_shift_V": -0.607, "largest_force_left_eV_per_angstrom": 0.119, "dopants": {"V": {"effective_coordination_number": 3.78, "oxygen_bond_angstrom": 1.699, "share_of_its_oxygens_on_Si": 0.06, "share_of_its_oxygens_on_Hf": 0.75}, "Y": {"effective_coordination_number": 5.12, "oxygen_bond_angstrom": 2.244, "share_of_its_oxygens_on_Si": 0.53, "share_of_its_oxygens_on_Hf": 0.42}}, "Si_O_Si_bridges": 43, "oxygens_on_one_Si": 10, "O_O_bonds": 0}, "structure_from_the_learned_potentials": {"cell_angstrom": [10.5, 10.5, 30.0], "elements": "Si Si O O Si O Si O Si Si O O O O O O Si O O Si O O Si O O O O O Si O O O O Si O O Si Si O O Si O Si Si O O Si Si O O O O O O Si O O O O O O O Si O O Si O Si Si O O Si O O O O O O Hf O Hf O O O Hf O O O O O O O Hf O O Hf O O O Hf O Hf Hf Hf Hf O Hf O Hf Hf O Hf O O O O O Hf O O Hf Hf O O Hf Hf O O O O O O O O O Hf Hf O O O Hf O Hf Hf Y O O Y V O V O O O O O O Y O O O O Y O V V O O", "tags": "010100001110000111011110010011111110011000011100010101100011100111101110222111122111211111221222111121221221211221212112212121111211122211211112111111111111111111111111", "positions_angstrom": [[4.026, 0.804, 6.196], [7.807, 3.764, 12.004], [7.85, 9.579, 5.35], [7.66, 6.85, 10.01], [6.425, 9.243, 6.108], [7.815, 1.216, 8.564], [9.622, 6.257, 6.025], [5.628, 2.714, 8.843], [4.761, 7.861, 10.767], [2.75, 2.557, 10.671], [1.255, 5.775, 12.283], [0.784, 2.546, 5.505], [5.471, 4.987, 5.556], [0.204, 5.222, 5.325], [9.85, 6.064, 7.644], [5.243, 7.597, 9.253], [6.844, 2.004, 9.621], [1.906, 9.965, 9.637], [6.724, 6.075, 7.617], [6.386, 6.44, 9.117], [10.262, 4.244, 9.636], [3.618, 3.862, 10.298], [10.372, 3.124, 10.799], [9.876, 7.841, 5.678], [8.093, 5.905, 5.516], [4.507, 9.44, 10.974], [2.8, 4.302, 5.444], [1.184, 4.244, 7.518], [7.487, 6.883, 11.658], [6.15, 0.907, 10.583], [1.545, 6.066, 9.456], [2.218, 2.017, 9.247], [7.05, 2.986, 13.138], [4.735, 4.033, 9.133], [5.691, 5.145, 9.774], [3.598, 0.368, 7.73], [8.024, 10.09, 8.474], [1.833, 6.554, 11.003], [5.922, 7.466, 11.854], [4.524, 2.376, 6.04], [1.084, 0.961, 5.808], [5.212, 10.276, 5.724], [9.383, 9.387, 5.92], [9.229, 0.299, 11.061], [9.872, 1.65, 10.345], [3.696, 1.463, 11.374], [1.238, 4.073, 5.906], [2.177, 0.593, 8.518], [4.113, 4.438, 7.697], [2.107, 5.105, 15.534], [6.049, 7.687, 5.709], [3.407, 7.036, 11.147], [2.629, 0.649, 5.328], [8.511, 9.775, 9.985], [5.453, 6.383, 15.786], [6.734, 9.429, 7.71], [9.28, 9.691, 7.525], [1.032, 0.646, 7.396], [7.58, 3.148, 10.499], [1.387, 2.975, 11.468], [0.984, 7.951, 11.057], [10.432, 10.447, 5.227], [4.257, 4.004, 6.14], [8.322, 0.627, 12.29], [7.49, 5.33, 12.126], [1.46, 9.513, 11.116], [0.045, 10.08, 11.661], [0.467, 5.274, 8.538], [4.942, 0.424, 11.521], [8.598, 7.696, 12.408], [2.375, 9.685, 12.388], [6.55, 6.152, 6.023], [5.4, 9.796, 23.961], [7.866, 8.376, 22.619], [2.85, 9.919, 24.074], [10.119, 6.429, 14.796], [1.117, 3.016, 20.461], [0.046, 1.156, 21.974], [3.801, 4.802, 20.219], [10.373, 9.947, 24.117], [9.702, 1.372, 23.764], [10.429, 4.838, 17.495], [0.184, 8.214, 22.092], [6.298, 8.595, 18.701], [9.469, 4.71, 23.632], [10.319, 6.867, 19.66], [0.734, 2.322, 18.047], [3.822, 10.28, 15.429], [5.421, 3.854, 19.09], [3.662, 2.418, 16.913], [2.962, 6.577, 24.002], [7.89, 4.524, 22.448], [9.49, 2.91, 16.99], [0.466, 3.036, 23.911], [8.335, 6.402, 24.092], [6.622, 9.981, 22.391], [7.876, 9.579, 16.864], [5.348, 0.186, 13.071], [5.223, 5.113, 21.863], [1.617, 8.169, 19.437], [5.43, 1.32, 22.156], [1.984, 3.565, 16.859], [4.105, 8.259, 23.513], [1.795, 3.032, 22.385], [5.406, 1.901, 20.212], [2.618, 8.286, 22.098], [1.506, 9.982, 22.468], [3.736, 2.889, 20.699], [4.157, 1.072, 23.765], [0.227, 1.325, 19.753], [2.108, 6.337, 20.307], [9.527, 8.051, 23.669], [0.275, 6.462, 23.973], [5.405, 8.273, 21.922], [2.695, 4.824, 22.158], [7.014, 6.621, 15.585], [5.683, 1.763, 24.773], [7.444, 4.351, 19.828], [6.487, 0.051, 20.428], [8.552, 2.982, 24.473], [6.831, 6.351, 22.575], [0.552, 4.822, 19.528], [7.941, 0.892, 23.044], [8.735, 9.039, 19.655], [4.224, 4.96, 23.667], [5.775, 3.189, 17.135], [5.176, 4.862, 16.249], [8.889, 4.119, 15.362], [6.033, 1.39, 18.267], [3.381, 3.036, 23.836], [1.184, 10.063, 20.169], [0.164, 4.95, 21.926], [1.687, 7.596, 17.599], [5.454, 6.788, 23.949], [2.635, 1.168, 22.244], [1.588, 6.486, 22.404], [7.426, 10.431, 18.662], [0.594, 2.92, 15.587], [5.913, 4.315, 24.453], [3.16, 2.181, 14.252], [2.595, 6.964, 15.946], [1.973, 8.084, 14.549], [8.816, 5.889, 16.134], [6.742, 2.829, 23.534], [0.0, 8.075, 13.303], [3.557, 8.758, 19.254], [9.297, 3.914, 19.689], [7.274, 1.112, 13.997], [9.342, 10.19, 16.181], [9.558, 9.497, 14.665], [4.027, 1.46, 15.388], [7.633, 6.35, 20.529], [6.962, 2.828, 20.938], [4.415, 6.941, 14.661], [8.744, 1.378, 15.866], [9.506, 3.635, 12.134], [7.631, 3.832, 17.695], [3.864, 8.953, 13.681], [2.459, 4.529, 18.605], [8.336, 6.813, 17.965], [8.946, 1.272, 18.839], [0.082, 10.053, 17.235], [0.382, 4.473, 13.984], [4.576, 7.279, 16.983], [4.858, 7.81, 18.698], [8.67, 7.379, 19.489], [4.98, 6.356, 19.502], [5.748, 1.955, 15.485]]}, "structure_after_r2SCAN": {"cell_angstrom": [10.5, 10.5, 30.0], "elements": "Si Si O O Si O Si O Si Si O O O O O O Si O O Si O O Si O O O O O Si O O O O Si O O Si Si O O Si O Si Si O O Si Si O O O O O O Si O O O O O O O Si O O Si O Si Si O O Si O O O O O O Hf O Hf O O O Hf O O O O O O O Hf O O Hf O O O Hf O Hf Hf Hf Hf O Hf O Hf Hf O Hf O O O O O Hf O O Hf Hf O O Hf Hf O O O O O O O O O Hf Hf O O O Hf O Hf Hf Y O O Y V O V O O O O O O Y O O O O Y O V V O O", "tags": "010100001110000111011110010011111110011000011100010101100011100111101110222111122111211111221222111121221221211221212112212121111211122211211112111111111111111111111111", "positions_angstrom": [[4.026, 0.804, 6.196], [7.78, 3.758, 11.984], [7.85, 9.579, 5.35], [7.634, 6.871, 9.994], [6.425, 9.243, 6.108], [7.815, 1.216, 8.564], [9.622, 6.257, 6.025], [5.628, 2.714, 8.843], [4.725, 7.844, 10.744], [2.737, 2.563, 10.658], [1.201, 5.765, 12.256], [0.784, 2.546, 5.505], [5.471, 4.987, 5.556], [0.204, 5.222, 5.325], [9.85, 6.064, 7.644], [5.196, 7.569, 9.23], [6.829, 1.987, 9.616], [1.888, 9.965, 9.63], [6.724, 6.075, 7.617], [6.366, 6.437, 9.109], [10.249, 4.25, 9.631], [3.607, 3.864, 10.288], [10.359, 3.12, 10.781], [9.876, 7.841, 5.678], [8.093, 5.905, 5.516], [4.47, 9.423, 10.934], [2.8, 4.302, 5.444], [1.184, 4.244, 7.518], [7.45, 6.882, 11.637], [6.121, 0.882, 10.559], [1.542, 6.071, 9.447], [2.209, 2.022, 9.235], [6.996, 2.995, 13.109], [4.733, 4.028, 9.131], [5.688, 5.138, 9.774], [3.598, 0.368, 7.73], [8.024, 10.09, 8.474], [1.803, 6.55, 10.999], [5.884, 7.449, 11.829], [4.524, 2.376, 6.04], [1.084, 0.961, 5.808], [5.212, 10.276, 5.724], [9.383, 9.387, 5.92], [9.222, 0.31, 11.045], [9.885, 1.643, 10.318], [3.678, 1.461, 11.349], [1.238, 4.073, 5.906], [2.177, 0.593, 8.518], [4.113, 4.438, 7.697], [2.002, 5.045, 15.478], [6.049, 7.687, 5.709], [3.376, 7.03, 11.157], [2.629, 0.649, 5.328], [8.502, 9.776, 9.984], [5.334, 6.32, 15.731], [6.734, 9.429, 7.71], [9.28, 9.691, 7.525], [1.032, 0.646, 7.396], [7.565, 3.131, 10.487], [1.372, 2.98, 11.454], [0.967, 7.954, 11.047], [10.432, 10.447, 5.227], [4.257, 4.004, 6.14], [8.303, 0.682, 12.249], [7.483, 5.328, 12.091], [1.434, 9.517, 11.11], [0.016, 10.07, 11.655], [0.467, 5.274, 8.538], [4.903, 0.401, 11.487], [8.54, 7.714, 12.392], [2.358, 9.717, 12.367], [6.55, 6.152, 6.023], [5.205, 9.765, 23.862], [7.671, 8.346, 22.519], [2.656, 9.889, 23.975], [10.044, 6.418, 14.755], [0.946, 2.991, 20.369], [-0.153, 1.129, 21.867], [3.637, 4.761, 20.131], [10.178, 9.916, 24.018], [9.507, 1.342, 23.665], [10.268, 4.822, 17.405], [-0.017, 8.174, 21.993], [6.184, 8.543, 18.624], [9.274, 4.68, 23.532], [10.171, 6.842, 19.574], [0.602, 2.32, 17.982], [3.807, 10.167, 15.427], [5.27, 3.8, 19.0], [3.554, 2.328, 16.864], [2.767, 6.546, 23.903], [7.695, 4.494, 22.348], [9.375, 2.877, 16.916], [0.271, 3.005, 23.812], [8.14, 6.372, 23.993], [6.427, 9.95, 22.292], [7.788, 9.541, 16.788], [5.301, 0.153, 13.036], [5.05, 5.056, 21.774], [1.478, 8.14, 19.341], [5.235, 1.29, 22.056], [1.896, 3.486, 16.788], [3.91, 8.228, 23.413], [1.6, 3.001, 22.286], [5.243, 1.856, 20.108], [2.423, 8.255, 21.999], [1.312, 9.952, 22.369], [3.576, 2.857, 20.61], [3.962, 1.042, 23.666], [0.074, 1.291, 19.67], [1.955, 6.311, 20.206], [9.332, 8.021, 23.57], [0.08, 6.432, 23.874], [5.188, 8.25, 21.813], [2.5, 4.794, 22.058], [6.897, 6.539, 15.544], [5.488, 1.732, 24.674], [7.283, 4.321, 19.745], [6.336, 0.017, 20.329], [8.358, 2.952, 24.374], [6.636, 6.32, 22.475], [0.39, 4.792, 19.428], [7.746, 0.862, 22.944], [8.614, 9.024, 19.57], [4.03, 4.929, 23.567], [5.661, 3.153, 17.058], [4.994, 4.804, 16.175], [8.809, 4.096, 15.276], [5.906, 1.348, 18.166], [3.186, 3.006, 23.736], [1.048, 10.042, 20.086], [-0.03, 4.921, 21.828], [1.568, 7.536, 17.518], [5.259, 6.758, 23.849], [2.44, 1.137, 22.144], [1.394, 6.456, 22.304], [7.286, 10.399, 18.574], [0.493, 2.864, 15.522], [5.718, 4.285, 24.354], [3.058, 2.029, 14.211], [2.49, 6.906, 15.878], [1.909, 8.042, 14.48], [8.73, 5.849, 16.073], [6.547, 2.799, 23.434], [-0.054, 8.054, 13.274], [3.424, 8.698, 19.162], [9.132, 3.887, 19.586], [7.201, 1.108, 13.946], [9.252, 10.169, 16.121], [9.491, 9.493, 14.602], [3.946, 1.355, 15.361], [7.484, 6.323, 20.442], [6.815, 2.771, 20.813], [4.318, 6.894, 14.6], [8.639, 1.347, 15.792], [9.476, 3.619, 12.106], [7.499, 3.803, 17.592], [3.815, 8.9, 13.637], [2.308, 4.474, 18.527], [8.215, 6.796, 17.886], [8.804, 1.249, 18.733], [-0.004, 10.043, 17.176], [0.306, 4.446, 13.96], [4.466, 7.217, 16.934], [4.741, 7.756, 18.642], [8.525, 7.361, 19.415], [4.876, 6.291, 19.433], [5.644, 1.92, 15.413]]}, "run_times": ["melt and quench of 2 cells with the learned potential PET-MAD, 64 runs (168 atoms): 2,280 to 5,525 s each on 4 vCPUs (AMD EPYC, Intel Xeon).", "r²SCAN relaxation, 128 runs (168 atoms): 89 to 735 s each on 16 vCPUs (AMD EPYC, Intel Xeon).", "HSE06 single point, 4 runs (168 atoms): 454 to 712 s each on 16 vCPUs (AMD EPYC)."]}